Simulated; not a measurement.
{"formula": "MgZn4Se5", "space_group": "P3m1", "property": "a calculation that gave no result", "of": {"calculation": "a search for hops in a learned potential", "settings": {"ion": "Mg", "by": "vacancy"}}, "method": {"name": "a search for hops in a learned potential, for the crystal as relaxed in r²SCAN", "program": "UPET 0.3.1, and the DFT code"}, "notes": ["The remaining notes are on the crystal's structure and ground state.", "The gap in r²SCAN is typically 20 to 30% too narrow, by our tests."], "structure": {"cell": {"a": 4.038, "c": 33.209}, "sites": [["Mg", "1a", 0, 0, 0], ["Mg", "1a", 0, 0, 0.2048], ["Zn", "1a", 0, 0, 0.4056], ["Zn", "1a", 0, 0, 0.6024], ["Zn", "1a", 0, 0, 0.7991], ["Zn", "1b", "1/3", "2/3", 0.1023], ["Zn", "1b", "1/3", "2/3", 0.3072], ["Zn", "1b", "1/3", "2/3", 0.504], ["Zn", "1b", "1/3", "2/3", 0.7008], ["Zn", "1b", "1/3", "2/3", 0.8974], ["Se", "1a", 0, 0, 0.1271], ["Se", "1a", 0, 0, 0.3315], ["Se", "1a", 0, 0, 0.5283], ["Se", "1a", 0, 0, 0.7251], ["Se", "1a", 0, 0, 0.9222], ["Se", "1b", "1/3", "2/3", 0.0285], ["Se", "1b", "1/3", "2/3", 0.2334], ["Se", "1b", "1/3", "2/3", 0.4299], ["Se", "1b", "1/3", "2/3", 0.6267], ["Se", "1b", "1/3", "2/3", 0.8234]], "relaxed_in": "r²SCAN", "starting_structure": "a calculated one from the Alexandria database"}, "ground_state": {"method": "r²SCAN", "program": "dft", "energy_above_hull_meV_per_atom": 14, "magnetic_order": "none"}, "notes_on_the_results": {"notes": ["No barrier is given for Mg by vacancies, since the search in the learned potential failed to reach the saddle of a hop that may decide the barrier, and a second search, in PET-OMat, gave no sound path either. So DFT had no sound path to calculate. The search ran in the learned potential PET-MAD, in a supercell of 80 atoms that repeats every 8.1 Å, with the crystal's lattice held. The vacancy and its saddles were then relaxed again in a cell of 320 atoms (16.1 Å), whose energies are given. The potential has no notion of charge. The vacancy is lowest at Mg1. It is 0.02 eV higher at Mg2; 0.73 eV higher when split, with one Mg between two empty sites, Mg1 and Mg1, that lie 4.04 Å apart (that Mg has 5 Se at 2.63 to 2.88 Å and 3 Zn at 3.45 to 3.95 Å); and 0.77 eV higher when split, with one Mg between two empty sites, Mg2 and Mg2, that lie 4.04 Å apart (that Mg has 5 Se at 2.63 to 2.88 Å and 3 Zn at 3.47 to 3.96 Å). Energies are counted from the vacancy's lowest form. The vacancy's lowest hops are one from Mg1 to Mg1, of 4.04 Å along a, with its saddle at 0.75 eV (0.92 in the smaller cell); one from the split form on Mg2/Mg2 to the split form on Mg2/Mg2, of 4.04 Å along a, at 0.81 eV in the smaller cell; one from Mg1 to the split form on Mg1/Mg1, in which 2 atoms move, but not in step, by 4.04 and 1.99 Å, at 0.82 eV in the smaller cell; one from the split form on Mg1/Mg1 to the split form on Mg1/Mg1, in which 3 atoms move, but not in step, by 4.04, 1.99 and 1.99 Å, at 0.82 eV in the smaller cell; one from Mg1 to the split form on Mg1/Mg1, of 1.99 Å, at 0.82 eV in the smaller cell. A saddle that is given only for the smaller cell couldn't be followed into the larger. Of 48 candidate hops, 11 were followed to a saddle. As the potential relaxes them, without DFT, the hops that it followed to a saddle cross the crystal in the ab plane at 0.75 eV, which is at best an upper limit. That figure doesn't count as a value. Halfway along, and roughly relaxed by the potential in the smaller cell, 2 hops whose saddles weren't reached lie at 0.02 eV and 0.04 eV. The search broke down there, so that is no result. The search was then repeated with PET-OMat as the potential. As the potential relaxes them, without DFT, the hops that it followed to a saddle cross the crystal in the ab plane at 0.65 eV, which is at best an upper limit. That figure doesn't count as a value. Halfway along, and roughly relaxed by the potential in the smaller cell, 2 hops whose saddles weren't reached lie at 0.01 eV and 0.05 eV. The search broke down there, so that is no result. Every barrier, place, length and energy here, but the perfect crystal's, comes from structures that the learned potential relaxed and DFT didn't. Fixed settings of the search for hops, unless a run says otherwise: BFGS relaxes the defect's forms to 0.015 eV/Å or for 150 steps, whichever comes first. Each hop is first relaxed halfway along, in up to 5 of the roomiest ways past the atoms in between. Only hops that may bear on a barrier, and a few more, get a band, by one of those ways. Another way gets one only if its middle lies below that band's top, so a lower way can be missed. A band starts with 5 to 9 images between its ends, and has springs of 1 eV/Å² and the improved tangent. FIRE moves it to 0.3 eV/Å or for 25 steps, and then, with its top image climbing and looser limits for the others, to 0.04 eV/Å or for 80 steps. A band that passes a resting place is split there. A top image that hasn't settled is then moved on its own, by BFGS. A hop is given up if its ends relax to other places, if over 0.12 eV/Å is left on its top image, or if an atom jumps over 2.2 Å between images. In a larger cell BFGS relaxes each form and saddle to 0.01 eV/Å or for 110 steps, with a saddle kept from moving along its unstable mode, or along its band if none is found. It counts as lost there if its fastest atom's distance to one of its 4 nearest neighbours changes by over 0.3 Å. Any band still running 120 minutes into the search is stopped, and so is any relaxation at 180 minutes. Fixed settings of the denser bands in PET-MAD: up to 12 hops that still have no saddle, and may decide the easiest path or the barrier that was asked for, get such bands from two starts, and keep the lower. Those have 7 to 35 images between their ends, whatever number the run has set, and springs of 5 eV/Å². FIRE moves them whole for up to 250 steps, and only then do their top images climb, by BFGS. They are given up 220 minutes into the search, and in this potential the search's other two limits on time are 180 minutes longer than usual. Within one search, any second potential only recalculates the energies, with no atom moved, and its figures aren't given here."]}, "run_times": {"this_calculation": ["The learned potential PET-MAD, relaxations and nudged elastic bands for a vacancy's hops, then single points of the smaller cell in PET-OMat (79 atoms, at least 11 paths, minima and saddles relaxed again with 319 atoms): 4.4 h on 16 vCPUs (AMD EPYC).", "The learned potential PET-OMat, relaxations and nudged elastic bands for a vacancy's hops, then single points of the smaller cell in PET-MAD (79 atoms, at least 11 paths, minima and saddles relaxed again with 319 atoms): 1.9 h on 16 vCPUs (AMD EPYC).", "Together these used 100 vCPU-hours."]}}